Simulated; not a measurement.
{"conductor": "W (bcc)", "boundary": "Σ19 (331)[1-10] symmetric tilt boundary", "disorientation_deg": 26.5, "series": ["The resistance of grain boundaries in W (bcc): symmetric tilt about [1-10]", "The resistance of the Σ19 (331)[1-10] symmetric tilt boundary in cubic conductors"], "method": "Landauer transmission at zero bias between two semi-infinite perfect crystals, from plane-wave PAW DFT in our DFT code, in r²SCAN, PBEsol, LAK (the meta-GGA of Lebeda, Aschebrock and Kümmel) and PBEsol+SOC (with spin–orbit coupling), all on one structure. The junction's potential comes from a slab of 267 atoms, with about 15 Å or more of each crystal, k-points that span 38 Å or more, a Gaussian smearing of 0.1 eV and no search for lower electronic states. Each crystal's potential comes from a bulk run of its own. The plane waves fade out smoothly around 330 eV in r²SCAN, 330 eV in PBEsol, 570 eV in LAK and 330 eV in PBEsol+SOC. The conductance per area, G, is averaged over the electrons' energies at 300 K, with the atoms at rest, and is summed over 457 inequivalent k-points in r²SCAN, which the program refined. With G₁ and G₂ the perfect crystals' ballistic conductances, the specific resistance is 1/G − (1/G₁ + 1/G₂)/2, a formula that takes the arriving electrons' directions to be randomised. 1 fΩ m² is 10⁻¹⁵ Ω m². In r²SCAN, PBEsol, LAK and PBEsol+SOC we left out the program's second self-consistent run, at 300 K and on refined k-points.", "structure_found_by": "The clean boundary is flat, ordered and at 0 K. 1,484 trials on interatomic potentials, ranked by the learned potential PET-MAD, proposed its forms. r²SCAN relaxed the best in a periodic bicrystal, whose boundaries are about 13 Å apart, and this is the lowest that ended soundly, or the simplest that ties with it. It was then set between two perfect crystals at r²SCAN's lattice, which were held at the offset of that bicrystal's grains, and r²SCAN relaxed the 19 Å between them again, in a slab with about 7 Å or more of each.", "tests": "On 15 ordered grain boundaries in 11 conductors, 25 Å of each crystal in the slab changed the resistance by at most 0.5%. Relaxing a region about 10 Å thicker around each of those boundaries changed its resistance by at most 2%. As a second code, SIESTA with TBtrans repeated 200 of our smaller ordered boundaries in PBEsol, on the same structures and by the same formula. Of those, 95 had a guest, and 183 were drawn at random. It gave no result on 2 more. Our DFT code's whole resistance differed from SIESTA's by a median 1.3%, and by at most 20%.", "lab_check": "This method missed its lab check. As a share of what measured polycrystals show for each boundary crossed, which is itself uncertain by up to twofold, the median resistance of clean coincidence boundaries was about 90% in Al, 20% in Cu and 20% in Ni. Against less certain measurements it was about 50% in Au and 80% in Mo. Aluminium's coherent twin resisted 9 times as much as in its one measurement, in each of two programs. Earlier studies by this method missed too, as real boundaries in bulk metals resisted more than the calculated ones.", "doubts": ["Some of these results are doubtful; see the notes after them."], "results": {"r²SCAN": {"specific_resistance_fOhm_m2": 1.49, "conductance_per_fOhm_m2": 0.3689, "perfect_crystal's_ballistic_conductance_per_fOhm_m2": 0.821, "percent_of_channels_reflected": 55.0, "program's_estimate_of_the_k_sum's_error_in_the_conductance_percent": 0.8}, "PBEsol": {"specific_resistance_fOhm_m2": 1.37, "conductance_per_fOhm_m2": 0.4045, "perfect_crystal's_ballistic_conductance_per_fOhm_m2": 0.905, "percent_of_channels_reflected": 55.3, "program's_estimate_of_the_k_sum's_error_in_the_conductance_percent": 0.9}, "LAK": {"specific_resistance_fOhm_m2": 1.8, "conductance_per_fOhm_m2": 0.3123, "perfect_crystal's_ballistic_conductance_per_fOhm_m2": 0.715, "percent_of_channels_reflected": 56.3, "program's_estimate_of_the_k_sum's_error_in_the_conductance_percent": 0.7}, "PBEsol+SOC": {"specific_resistance_fOhm_m2": 1.56, "conductance_per_fOhm_m2": 0.3501, "perfect_crystal's_ballistic_conductance_per_fOhm_m2": 0.77, "percent_of_channels_reflected": 54.5, "program's_estimate_of_the_k_sum's_error_in_the_conductance_percent": 0.9}}, "range_across_methods_as_percent_of_their_mean": 28.1, "resistivity_that_one_such_boundary_across_a_line_every_10_nm_would_add_uOhm_cm": {"r²SCAN": 14.9, "PBEsol": 13.7, "LAK": 18.0, "PBEsol+SOC": 15.6}, "copper_calculated_likewise": {"boundary": "Σ5 (210)[001] symmetric tilt boundary", "specific_resistance_fOhm_m2": {"r²SCAN": 0.142, "PBEsol": 0.14, "LAK": 0.146}, "this_boundary's_over_that": {"r²SCAN": 10, "PBEsol": 9.8, "LAK": 12}}, "the_boundary": {"about": "In r²SCAN, for the clean boundary in the periodic bicrystal. A bond joins atoms within 3.83 Å. An atom is disturbed if its neighbours lie, as a root mean square, over a tenth of the shortest bond from their places in either grain.", "lattice_constants_A": [3.169, 3.169, 3.169], "energy_J_m2": 2.812, "excess_volume_A3_per_A2": 0.24, "repeat's_area_A2": 87.5, "the_boundary's_plane_is": "no mirror or glide plane", "disturbed_atoms_per_nm2": 35.4, "net_bonds_missing_per_nm2": 6.9, "shortest_distances_A": {"bicrystal": {"W–W": 2.44}, "bulk": {"W–W": 2.74}}}, "its_electrons": {"method": "r²SCAN", "percent_reflected_at_0.15_eV_below_the_Fermi_level_at_it_and_0.15_eV_above": [55, 55, 59], "least_and_most_Bader_charge_e": {"between_the_crystals": {"W": [-0.25, 0.17]}, "in_the_lower_crystal": {"W": 0.02}}}, "structure": {"repeat_in_the_plane_A": [[8.9633, 0.0, 0.0], [2.2408, 9.7675, 0.0]], "lower_crystal": {"fills_the_heights_below_A": 3.698, "vectors_A": [[-4.4816, 0.0, 0.0], [-2.2408, -9.7675, 0.0], [-2.2408, -1.5422, 0.3635]], "atoms_A": [["W", 4.481, 0.753, 6.425]]}, "atoms_between_A": [["W", 8.965, 1.777, 3.882], ["W", 4.48, 1.778, 3.883], ["W", 6.722, 0.243, 4.239], ["W", 2.241, 0.244, 4.243], ["W", 6.721, 8.47, 4.609], ["W", 2.241, 8.469, 4.609], ["W", 4.481, 6.93, 4.968], ["W", 8.964, 6.928, 4.965], ["W", 2.242, 5.389, 5.339], ["W", 6.721, 5.39, 5.335], ["W", 8.966, 3.85, 5.689], ["W", 4.478, 3.852, 5.691], ["W", 6.723, 2.304, 6.055], ["W", 2.241, 2.302, 6.069], ["W", 4.478, 0.758, 6.415], ["W", 8.968, 0.758, 6.415], ["W", 8.963, 8.976, 6.781], ["W", 4.482, 8.984, 6.79], ["W", 6.72, 7.441, 7.15], ["W", 2.245, 7.441, 7.154], ["W", 8.966, 5.897, 7.514], ["W", 4.48, 5.907, 7.522], ["W", 6.723, 4.358, 7.868], ["W", 2.242, 4.35, 7.894], ["W", 8.968, 2.813, 8.236], ["W", 4.479, 2.815, 8.236], ["W", 6.724, 1.268, 8.55], ["W", 2.242, 1.276, 8.617], ["W", 6.701, 9.465, 8.967], ["W", 2.265, 9.464, 8.967], ["W", 8.964, 7.93, 9.332], ["W", 4.483, 7.962, 9.378], ["W", 6.717, 6.46, 9.693], ["W", 2.249, 6.454, 9.699], ["W", 8.966, 4.897, 10.006], ["W", 4.482, 4.896, 10.007], ["W", 6.721, 3.31, 10.434], ["W", 2.245, 3.282, 10.526], ["W", 8.923, 1.73, 10.707], ["W", 4.525, 1.73, 10.708], ["W", 6.725, 0.13, 10.961], ["W", 2.243, 0.156, 11.186], ["W", 2.235, 8.593, 11.835], ["W", 6.733, 8.607, 11.847], ["W", 4.487, 7.0, 11.982], ["W", 8.962, 7.004, 11.991], ["W", 2.237, 5.509, 12.099], ["W", 6.729, 5.53, 12.104], ["W", 8.874, 3.718, 12.405], ["W", 4.572, 3.723, 12.411], ["W", 6.718, 1.29, 13.114], ["W", 0.901, 1.415, 13.206], ["W", 3.586, 1.418, 13.205], ["W", 2.243, 3.737, 13.92], ["W", 6.721, 3.781, 13.975], ["W", 8.971, 5.495, 14.26], ["W", 4.479, 5.525, 14.262], ["W", 2.248, 6.992, 14.381], ["W", 6.717, 6.995, 14.393], ["W", 4.48, 8.658, 14.454], ["W", 8.965, 8.523, 14.625], ["W", 4.55, 0.161, 15.212], ["W", 8.894, 0.165, 15.213], ["W", 2.242, 1.749, 15.642], ["W", 6.721, 1.785, 15.689], ["W", 4.475, 3.323, 15.914], ["W", 8.973, 3.322, 15.917], ["W", 2.244, 4.914, 16.348], ["W", 6.723, 4.934, 16.38], ["W", 4.479, 6.489, 16.663], ["W", 8.968, 6.478, 16.662], ["W", 2.246, 7.985, 16.981], ["W", 6.719, 7.989, 16.987], ["W", 4.482, 9.497, 17.355], ["W", 8.963, 9.504, 17.386], ["W", 4.479, 1.303, 17.769], ["W", 8.967, 1.3, 17.768], ["W", 2.242, 2.841, 18.136], ["W", 6.722, 2.844, 18.142], ["W", 4.479, 4.386, 18.485], ["W", 8.968, 4.384, 18.486], ["W", 2.24, 5.939, 18.838], ["W", 6.723, 5.94, 18.843], ["W", 4.481, 7.477, 19.203], ["W", 8.965, 7.474, 19.203], ["W", 2.243, 9.015, 19.56], ["W", 6.72, 9.014, 19.561], ["W", 6.723, 0.789, 19.946], ["W", 2.241, 0.788, 19.938], ["W", 8.962, 2.333, 20.297], ["W", 4.483, 2.333, 20.298], ["W", 2.242, 3.883, 20.665], ["W", 6.722, 3.886, 20.668], ["W", 4.481, 5.425, 21.02], ["W", 8.964, 5.423, 21.023], ["W", 6.722, 6.966, 21.392], ["W", 2.241, 6.963, 21.389], ["W", 8.964, 8.502, 21.747], ["W", 4.482, 8.503, 21.748], ["W", 8.965, 0.275, 22.116], ["W", 4.481, 0.277, 22.116], ["W", 2.241, 1.812, 22.475], ["W", 6.723, 1.811, 22.475]], "upper_crystal": {"fills_the_heights_above_A": 22.659, "vectors_A": [[4.4816, 0.0, 0.0], [2.2408, 9.7675, 0.0], [2.2408, 1.5422, 0.3635]], "atoms_A": [["W", 6.723, 9.014, 19.569]]}}, "notes_on_the_results": {"doubts": ["In the transmission's longer slab r²SCAN leaves a force of 0.13 eV/Å on a relaxed atom."]}, "run_times": ["r²SCAN relaxation between two leads, in our DFT code (179 atoms): 29 s on one H100.", "r²SCAN transmission in our DFT code (267 atoms): 661 s on one H100.", "PBEsol transmission in our DFT code (267 atoms): 601 s on one H100.", "LAK transmission in our DFT code, in which at least one calculation stopped for want of memory (267 atoms): 623 s on 32 vCPUs (AMD EPYC).", "LAK transmission in our DFT code (267 atoms): 759 s on one H100.", "PBEsol+SOC transmission in our DFT code (267 atoms): 3,840 s on one H100."]}